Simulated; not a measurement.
{"step": "CCHCHCHC(C)CHC* → CCHC(C)CHCHCC* + H*", "face": "Ru(0001)", "about": "Part of a network of reactions for the thermal atomic layer deposition of Ru on itself. The slab was cut from the crystal at rev-vdW-DF2's lattice (a = 2.711, c = 4.276 Å), and is 6.4 Å thick, with its lowest 50% of atoms held. In rev-vdW-DF2's tests of this slab with Cl, CO and an adatom, a finer k-mesh than the energies' moved an energy of adsorption by up to 0.01 eV (0.5%), a wider cell (where the site was the same) by 0.01 eV (0.6%), and more held layers by 0.07 eV (3.3%), where the percentages are of those energies' mean size.", "method": "Plane-wave PAW DFT in our DFT code. rev-vdW-DF2 made the structures and vibrations, from starts that learned potentials proposed, and r²SCAN+rVV10, optB88-vdW and RPBE are single points on those structures. optB88-vdW is close kin to rev-vdW-DF2, so their agreement shows little, and RPBE has no dispersion, so it binds large fragments too weakly. A star marks what is adsorbed. Each fragment is alone in its cell on a clean face, where a film that grows is crowded and rough. Energies are electronic, with no zero-point energy unless they say so. The slab is Ru64, with its lowest 32 atoms held, in a cell of 1.02 nm² by 25 Å, with a dipole correction. Its k-mesh is 2×2 shifted for structures and 3×3 shifted for energies, which are extrapolated from a Gaussian smearing of 0.2 eV. Each energy had a search for lower electronic states. rev-vdW-DF2's also tested for a magnet, and the other methods have spin only where it found one. Wavenumbers are with the slab held still, so by the reduced mass the stretch of a bond to one of its atoms is too low, by up to about half where that atom is much the lighter. Reactants and products are each at their lowest found, and apart, from runs that aren't among those timed here. Atoms count as bonded within 1.22 times the sum of their covalent radii plus 0.1 Å, and hollows of different stacking aren't told apart.", "search": "The learned potential PET-MAD began 18 scans and 40 guesses with the bonds half made, and refined the lowest, which it also tried at 24 other places. Another learned potential climbed from 32 copies of the lowest tops. DFT tried 4 of the lowest paths, and a lower one may exist. Moves between sites and conformers are taken to be faster than the step. One calculator jumped between all these structures, which is the likely cause of any warning on its trajectory's energy.", "known_errors": ["Against 15 barriers of small molecules on Ru, Rh, Ir and NiAl, derived from measurements (three are those of functionals that match molecular beams, one of them RPBE), the mean absolute error was 0.41 eV (46% of the mean size) in rev-vdW-DF2, 0.50 (55%) in r²SCAN+rVV10, 0.35 (39%) in optB88-vdW and 0.16 (18%) in RPBE. On average rev-vdW-DF2 put the 7 from the gas 0.56 eV (77%) too low, the 5 splittings on the surface 0.29 eV (31%) too low and the 3 recombinations 0.28 eV (22%) too high. In rev-vdW-DF2, 29 differences between them of over 0.2 eV (0.87 on average) were 58% off, and 86% had the right sign. So rev-vdW-DF2 missed our pass mark (0.2 eV and 25%, with differences under 50% off and 85% right in sign). RPBE met it. Trends between faces are barely tested. No measured case had a halogen, a precursor or a large ligand, or was on Mo or a silicide.", "A random 162 steps were searched again on PET-MAD alone, about three times as hard and from another seed. In rev-vdW-DF2 its top was over 0.1 eV lower (about 14% of a typical barrier) in 24, and that much higher in 11. Only 10 of the lower ones were converged saddles that lead to the products, and those were at most 0.5 eV lower.", "As a test of the program alone, VASP made r²SCAN+rVV10 single points on the same structures for 1099 steps of smaller fragments without spin. Its barriers differed from our DFT code's by a mean 0.004 eV (0.6% of their mean size), and by at most 0.03."], "outcome": "The top is a saddle that was converged on DFT's forces, with a negative curvature along its mode. DFT relaxations from its two sides gave the structures before and after it. Those could stop at 0.05 eV/Å, so either may be a shelf and no true minimum.", "top_above_the_reactants_eV": {"rev-vdW-DF2": 1.38, "r²SCAN+rVV10": 1.41, "optB88-vdW": 1.4, "RPBE": 1.35, "range": "0.06 eV, 4% of their mean size (0.03 eV without RPBE)"}, "reaction_energy_eV": {"rev-vdW-DF2": 0.24, "r²SCAN+rVV10": 0.09, "optB88-vdW": 0.43, "RPBE": 0.59, "range": "0.50 eV, 148% of their mean size (0.34 eV without RPBE)", "signs": "agree"}, "rates": {"about": "By transition-state theory, at kT/h over the highest in free energy of the top and the two sides, with no tunnelling, diffusion or count of equivalent paths. Where two fragments meet, a constant is per site, and is to be multiplied by both coverages. The adsorbate's atoms vibrate harmonically on a rigid slab, with imaginary modes and those under 50 cm⁻¹ raised to that, which understates the entropy of what is loosely bound.", "°C": [200, 300, 400], "forward": {"rev-vdW-DF2_zero_point_change_to_the_top_eV": -0.16, "rev-vdW-DF2_prefactor_over_the_top_at_300_°C_per_s": "1.6e+13", "log10_rate_constant_per_s": {"rev-vdW-DF2": [0.1, 2.5, 4.1], "r²SCAN+rVV10": [-0.3, 2.1, 3.9], "optB88-vdW": [-0.2, 2.2, 3.9], "RPBE": [0.4, 2.7, 4.3], "range": [0.7, 0.6, 0.4], "range_without_RPBE": [0.4, 0.4, 0.2]}}, "backward": {"rev-vdW-DF2_zero_point_change_to_the_top_eV": 0.01, "rev-vdW-DF2_prefactor_over_the_top_at_300_°C_per_s": "3.6e+13", "log10_rate_constant_per_s": {"rev-vdW-DF2": [1.3, 3.5, 5.0], "r²SCAN+rVV10": [-0.7, 1.8, 3.6], "optB88-vdW": [3.1, 5.0, 6.3], "RPBE": [5.3, 6.8, 7.9], "range": [6.0, 5.0, 4.3], "range_without_RPBE": [3.8, 3.2, 2.7]}}}, "in_rev-vdW-DF2": {"apart": {"CCHCHCHC(C)CHC*": "C to 3 Ru (×3); C to 1 Ru (×3)", "CCHC(C)CHCHCC*": "C to 3 Ru (×4); C to 1 Ru (×4)", "H*": "H to 3 Ru"}, "along_the_path": {"before": {"eV_against_the_top_on_the_structures_mesh": -0.87, "parting_C2–H3_Å": 1.1, "bonded": "C to 3 Ru (×3); C to 1 Ru (×3)"}, "top": {"eV_against_the_top_on_the_structures_mesh": 0.0, "parting_C2–H3_Å": 1.46, "bonded": "C to 3 Ru (×3); C to 1 Ru; H to 1 Ru"}, "after": {"eV_against_the_top_on_the_structures_mesh": -0.94, "parting_C2–H3_Å": 3.23, "bonded": "C to 3 Ru (×3); C to 2 Ru; H to 3 Ru; C to 1 Ru (×2)"}}, "at_the_top": {"bonds_to_the_slab_Å": {"C1–Ru(s)": [1.95, 2.04, 2.28], "C2–Ru(s)": [2.13], "H3–Ru(s)": [1.7], "C9–Ru(s)": [1.94, 1.97, 2.06], "C12–Ru(s)": [2.0, 2.05, 2.1]}, "own_bonds_Å": {"C1–C2": 1.38, "C2–C4": 1.4, "C4–C6": 1.4, "C6–C8": 1.41, "C8–C9": 1.43, "C8–C10": 1.46, "C10–C12": 1.41}, "bader_charge_e": -1.41, "bader_charges_e": {"C1": -0.44, "C2": -0.19, "C4": 0.03, "C6": 0.01, "C8": -0.01, "C9": -0.45, "C10": -0.05, "C12": -0.48}, "work_function_eV": {"clean": 5.3, "with_it": 4.48}, "d_band_centre_of_the_bonded_atoms_when_clean_eV": -1.46, "largest_move_of_a_slab_atom_Å": 0.4, "wavenumbers_cm-1": "814i 61 154 217 284 328 355 380 386 424 438 470 479 533 587 632 670 736 764 772 800 887 957 1023 1121 1146 1200 1268 1327 1370 1429 1511 1697 3061 3063 3086", "structure_Å": "C1 0.00 0.00 1.38; C2 -1.07 -0.18 2.24; H3 -1.59 -1.51 1.99; C4 -1.63 0.44 3.36; H5 -0.93 0.83 4.11; C6 -3.00 0.67 3.53; H7 -3.35 1.13 4.46; C8 -3.91 0.40 2.49; C9 -3.41 -0.15 1.27; C10 -5.36 0.52 2.41; H11 -5.95 0.99 3.20; C12 -5.91 -0.23 1.35; Ru(s) -1.83 -0.95 0.40; Ru(s) 0.99 -1.02 0.06; Ru(s) -0.42 1.49 0.06; Ru(s) -4.60 -1.04 0.01; Ru(s) -3.21 1.48 0.02; Ru(s) -5.89 1.45 0.08; Ru(s) -7.28 -0.98 0.10"}}, "run_times": ["a search for a fragment's poses with the learned potential PET-MAD (76 atoms): 538 s on 16 vCPUs (AMD EPYC).", "a search for a step's saddles with the learned potential PET-MAD (76 atoms): 419 s on 16 vCPUs (AMD EPYC).", "rev-vdW-DF2 search for a saddle and its ends in our DFT code, with the learned potential PET-MAD choosing the steps, 2 runs (76 atoms): 281 to 762 s each on 16 vCPUs (AMD EPYC).", "rev-vdW-DF2 relaxation of a slab in our DFT code (64 atoms): 29 s on 16 vCPUs (AMD EPYC).", "rev-vdW-DF2 single point on a slab in our DFT code, with a search for lower electronic states, 3 runs (64 to 76 atoms): 18 to 319 s each on 16 vCPUs (AMD EPYC).", "r²SCAN+rVV10 single point on a slab in our DFT code, with a search for lower electronic states, 2 runs (64 to 76 atoms): 115 to 177 s each on 16 vCPUs (AMD EPYC).", "optB88-vdW single point on a slab in our DFT code, with a search for lower electronic states, 2 runs (64 to 76 atoms): 35 to 50 s each on 16 vCPUs (AMD EPYC).", "RPBE single point on a slab in our DFT code, with a search for lower electronic states, 2 runs (64 to 76 atoms): 31 to 51 s each on 16 vCPUs (AMD EPYC).", "searches for saddles and their ends with a learned potential, and not DFT (76 atoms): 23 s on one shared H100.", "rev-vdW-DF2 force constants of an adsorbate by finite differences in our DFT code, 2 runs (76 atoms): 515 to 600 s each on 16 vCPUs (AMD EPYC)."]}